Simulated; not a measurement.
{"formula": "CsNa2P", "space_group": "Pmmn", "property": "relaxed structure and formation energy", "method": {"name": "r²SCAN+rVV10", "program": "dft"}, "notes": ["A learned potential took the relaxation's first steps, and DFT finished it. No distortion of lower symmetry was looked for, except any that an order of spins or orbitals brings, so the crystal may be unstable against one.", "The hull is built from a list of measured and predicted phases of these elements, in the same method. Most of those were relaxed by a learned potential and then loosely by DFT, which in a few left the potential's cell as it was.", "The formation energy is relative to bcc Cs, bcc Na and black P (measured enthalpies usually start from red P or else from white P, which lies higher).", "Our list of phases has no other structure of this formula, so none was compared."], "caution": "Some of these results are doubtful; see the notes after them.", "structure": {"origin_choice": 2, "cell": {"a": 4.947, "b": 6.923, "c": 7.295}, "sites": [["Cs", "2a", 0.25, 0.25, 0.0732], ["Na", "4e", 0.25, 0.0366, 0.6045], ["P", "2b", 0.25, 0.75, 0.3142]], "relaxed_in": "r²SCAN+rVV10", "before_relaxation": {"source": "a calculated one from the Alexandria database", "space_group": "Pmmn", "origin_choice": 2, "cell": {"a": 5.001, "b": 6.966, "c": 7.512}, "sites": [["Cs", "2a", 0.25, 0.25, 0.0693], ["Na", "4e", 0.25, 0.0347, 0.6024], ["P", "2b", 0.25, 0.75, 0.3127]]}}, "values": {"formation_energy_eV_per_atom": -0.422, "energy_above_hull_meV_per_atom": 4, "cohesive_energy_eV_per_atom": 2.07, "band_gap_eV": 0.74, "gap_is_direct": false, "least_direct_gap_eV": 0.82, "density_g_per_cm3": 2.79, "volume_Å3_per_atom": 31.23, "magnetic_order": "none", "dimensions_of_bonding": 3, "is_polar": false, "nearest_neighbours_Å": {"Na–P": 2.9, "Cs–Na": 3.72}, "neighbours": {"Cs": "8 Na (2 at 3.72, 4 at 3.95 and 2 at 4.15 Å), 4 P (2 at 3.76 and 2 at 3.88 Å) and 4 Cs at 4.39 Å", "Na": "3 P (1 at 2.90 and 2 at 2.94 Å), 4 Na (2 at 2.95, 1 at 2.96 and 1 at 3.97 Å) and 4 Cs (1 at 3.72, 2 at 3.95 and 1 at 4.15 Å)", "P": "6 Na (2 at 2.90 and 4 at 2.94 Å) and 4 Cs (2 at 3.76 and 2 at 3.88 Å)"}, "lowest_mixture_of_other_formulas": [{"formula": "Na3P", "space_group": "P6_3/mmc", "share_of_atoms": 0.667, "formation_energy_eV_per_atom": -0.464, "structure_is_from": "the Materials Project"}, {"formula": "Cs3P", "space_group": "P6_3cm", "share_of_atoms": 0.333, "formation_energy_eV_per_atom": -0.35, "structure_is_by_analogy": true}], "energy_above_that_mixture_meV_per_atom": 4}, "notes_on_the_results": {"notes": ["Through its 3 P, Na shares edges with 3 Na, and corners with 9 Na (Na–P–Na 86 to 157°). That count leaves out Cs.", "The relaxed crystal is itself among the listed phases, one from Alexandria.", "No moments survive from a start with parallel spins.", "The band gap is indirect, from the zone-boundary point k = (0, 0, 0.5) to Γ. The least direct gap lies at Γ. Here k is in the reciprocal axes of the conventional cell.", "At its size, the gap in r²SCAN+rVV10 is typically 20 to 40% too narrow, by our tests, and can be under half the real one."], "on_the_method": {"known_error": "On compounds with a large volume per atom in our tests, it missed measured formation enthalpies by 0.06 eV per atom and volumes by 1.7% on average. Its competing phases and elements may have used any of our builds. Put on one zero, their energies agreed within 0.13 meV per atom in nine of ten, but about one magnetic run in fifty ended in another state."}}, "run_times": {"relaxation_and_ground_state": ["The learned potential PET-MAD, first guess at the structure, which DFT may not use (8 atoms): 8 s on 4 vCPUs (Intel Xeon).", "r²SCAN+rVV10 single point, 2 runs (8 atoms): 7 s (160 k-points) and 10 s (54 k-points, spin-polarised) on 4 vCPUs.", "r²SCAN+rVV10 relaxation (8 atoms, 72 k-points, 5 steps): 10 s on 4 vCPUs (Intel Xeon).", "r²SCAN+rVV10 single point with band energies (8 atoms, 90 k-points, bands at 116 k-points): 8 s on 16 vCPUs (Intel Xeon).", "r²SCAN+rVV10 single point with band energies (8 atoms, 90 k-points, bands at 15 k-points): 8 s on 4 vCPUs (Intel Xeon).", "Together these used 5.0 vCPU-minutes."]}}